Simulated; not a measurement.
{"series": "Ge on Te's site in different crystals", "what_changes": "the host, in order of its band gap", "about": "These values are gathered from the members' own records, and the series may have further members that aren't given here. A pair of members is compared in the methods that have both. The methods disagree on it if two put it in opposite orders, each by more than any stated margin, and it's otherwise too close to tell if one is within that margin. Signs are counted likewise. A percentage is null where the mean size is within the margin. Agreement between methods doesn't show that they're right.", "quantities": [{"quantity": "the donor level, at which it stops being positive, in eV below the conduction-band bottom", "methods_and_checks": ["Each member is one guest atom in a supercell at one k-point, corrected for the cell's size, and usually by a larger cell in r²SCAN, which in narrow gaps has four. With VASP its structures were searched for in PBEsol and relaxed in r²SCAN, with rVV10 where that is named. The hybrids HSE06 and DD-RSH-CAM, in our DFT code, start mainly from those and from each other's, and r²SCAN's levels are set against HSE06's band edges, so the three aren't independent. Spin–orbit coupling is left out. Where an element has several sites, members may be on different ones. A value that isn't settled is left out, and the members' own records have further doubts. On 104 measured levels r²SCAN was 14% of the gap off on average, which passed our mark. It missed on 3d metals on a site and in Ge. On 105 measured levels HSE06 was 13% of the gap off on average, which passed our mark. It missed on 3d metals on a site, on interstitials and in Ge. On 98 measured levels DD-RSH-CAM was 16% of the gap off on average, which passed our mark. It missed on 3d metals on a site, on interstitials, in Ge, on single acceptors, on interstitial hydrogen and on 3d metals. The tests of the method as it's run here weren't blind: the calculation, and our rules for which values count, were refined after results on those cases had been seen, though nothing was fitted to them. In earlier blind tests against measurement, all three passed our mark on hydrogen and missed it on single donors, and r²SCAN passed it on 3d metals and missed it on single acceptors. A level in the gap is never negative, so the tally of signs says nothing here."], "members": [{"member": "Sb2Te3 (R-3m)", "note": "None is counted, though there may be one, in each method."}, {"member": "Te (P3_121)", "note": "None is counted, though there may be one, in each method. It has no larger supercell."}, {"member": "BiSbTe3 (P2/m)", "note": "None is counted, though there may be one, in each method."}, {"member": "Bi3SbTe6 (R-3m)", "note": "It is (+4/−2) in each method.", "r²SCAN+rVV10": 0.54, "HSE06": 0.5, "DD-RSH-CAM": 0.47}, {"member": "Bi2Te3 (R-3m)", "note": "It is (+4/−2) in r²SCAN+rVV10 and HSE06. It is (+4/−1) in DD-RSH-CAM. A spread carrier makes it less sure in DD-RSH-CAM.", "r²SCAN+rVV10": 0.57, "HSE06": 0.51, "DD-RSH-CAM": 0.51}, {"member": "MoTe2 (P6_3/mmc)", "note": "None was found in r²SCAN+rVV10. None is counted, though there may be one, in HSE06 and DD-RSH-CAM."}, {"member": "CdTe (F-43m)", "note": "It is (+2/0) in each method.", "r²SCAN+rVV10": 1.27, "HSE06": 1.13, "DD-RSH-CAM": 1.34}, {"member": "ZnTe (F-43m)", "r²SCAN+rVV10": 2.06, "HSE06": 2.0, "DD-RSH-CAM": 2.37}, {"member": "Mg3CdTe4 (P-43m)", "note": "It is (+2/0) in HSE06.", "r²SCAN+rVV10": 2.03, "HSE06": 1.93, "DD-RSH-CAM": 2.23}, {"member": "TeO2 (P4_12_12)", "note": "None is counted, though there may be one, in each method."}], "agreement": {"margin": 0.05, "all methods": {"on_each_member's_sign": {"agree": 5, "disagree": 0}, "on_each_pair's_order": {"agree": 8, "disagree": 0, "too_close_to_tell": 2}}, "HSE06 against r²SCAN+rVV10": {"on_each_member's_sign": {"agree": 5, "disagree": 0}, "on_each_pair's_order": {"agree": 8, "disagree": 0, "too_close_to_tell": 2}, "mean_difference": -0.08, "mean_absolute_difference_as_percent_of_the_mean_size": 6.2, "mean_absolute_difference_in_changes_between_members_as_percent_of_their_mean_size": 5.3}, "DD-RSH-CAM against r²SCAN+rVV10": {"on_each_member's_sign": {"agree": 5, "disagree": 0}, "on_each_pair's_order": {"agree": 8, "disagree": 0, "too_close_to_tell": 2}, "mean_difference": 0.09, "mean_absolute_difference_as_percent_of_the_mean_size": 11.0, "mean_absolute_difference_in_changes_between_members_as_percent_of_their_mean_size": 22.7}}}, {"quantity": "the acceptor level, at which it turns negative, in eV above the valence-band top", "methods_and_checks": ["Each member is one guest atom in a supercell at one k-point, corrected for the cell's size, and usually by a larger cell in r²SCAN, which in narrow gaps has four. With VASP its structures were searched for in PBEsol and relaxed in r²SCAN, with rVV10 where that is named. The hybrids HSE06 and DD-RSH-CAM, in our DFT code, start mainly from those and from each other's, and r²SCAN's levels are set against HSE06's band edges, so the three aren't independent. Spin–orbit coupling is left out. Where an element has several sites, members may be on different ones. A value that isn't settled is left out, and the members' own records have further doubts. On 104 measured levels r²SCAN was 14% of the gap off on average, which passed our mark. It missed on 3d metals on a site and in Ge. On 105 measured levels HSE06 was 13% of the gap off on average, which passed our mark. It missed on 3d metals on a site, on interstitials and in Ge. On 98 measured levels DD-RSH-CAM was 16% of the gap off on average, which passed our mark. It missed on 3d metals on a site, on interstitials, in Ge, on single acceptors, on interstitial hydrogen and on 3d metals. The tests of the method as it's run here weren't blind: the calculation, and our rules for which values count, were refined after results on those cases had been seen, though nothing was fitted to them. In earlier blind tests against measurement, all three passed our mark on hydrogen and missed it on single donors, and r²SCAN passed it on 3d metals and missed it on single acceptors. A level in the gap is never negative, so the tally of signs says nothing here."], "members": [{"member": "Sb2Te3 (R-3m)", "note": "A hydrogen-like model gives it in each method.", "r²SCAN+rVV10": 0.0, "HSE06": 0.0, "DD-RSH-CAM": 0.0}, {"member": "Te (P3_121)", "note": "A hydrogen-like model gives it in r²SCAN+rVV10 and DD-RSH-CAM. It isn't settled in HSE06. It has no larger supercell.", "r²SCAN+rVV10": 0.0, "DD-RSH-CAM": 0.0}, {"member": "BiSbTe3 (P2/m)", "note": "It is (0/−2) in each method.", "r²SCAN+rVV10": 0.09, "HSE06": 0.15, "DD-RSH-CAM": 0.02}, {"member": "Bi3SbTe6 (R-3m)", "note": "It is (+4/−2) in each method.", "r²SCAN+rVV10": 0.16, "HSE06": 0.22, "DD-RSH-CAM": 0.09}, {"member": "Bi2Te3 (R-3m)", "note": "It is (+4/−2) in r²SCAN+rVV10 and HSE06. It is (+4/−1) in DD-RSH-CAM. A spread carrier makes it less sure in DD-RSH-CAM.", "r²SCAN+rVV10": 0.28, "HSE06": 0.35, "DD-RSH-CAM": 0.19}, {"member": "MoTe2 (P6_3/mmc)", "r²SCAN+rVV10": 0.86, "HSE06": 0.87, "DD-RSH-CAM": 0.86}, {"member": "CdTe (F-43m)", "note": "It isn't settled in r²SCAN+rVV10.", "HSE06": 0.74, "DD-RSH-CAM": 0.96}, {"member": "ZnTe (F-43m)", "note": "It isn't settled in r²SCAN+rVV10.", "HSE06": 0.6, "DD-RSH-CAM": 0.82}, {"member": "Mg3CdTe4 (P-43m)", "r²SCAN+rVV10": 1.47, "HSE06": 1.47, "DD-RSH-CAM": 1.8}, {"member": "TeO2 (P4_12_12)", "note": "It is (0/−2) in each method.", "r²SCAN": 2.6, "HSE06": 2.69, "DD-RSH-CAM": 3.25}], "agreement": {"margin": 0.05, "all methods": {"on_each_member's_sign": {"agree": 7, "disagree": 0, "too_close_to_tell": 3}, "on_each_pair's_order": {"agree": 37, "disagree": 1, "too_close_to_tell": 4}}, "HSE06 against DD-RSH-CAM": {"on_each_member's_sign": {"agree": 7, "disagree": 0, "too_close_to_tell": 2}, "on_each_pair's_order": {"agree": 33, "disagree": 1, "too_close_to_tell": 2}, "mean_difference": -0.1, "mean_absolute_difference_as_percent_of_the_mean_size": 22.0, "mean_absolute_difference_in_changes_between_members_as_percent_of_their_mean_size": 25.0}, "r²SCAN+rVV10 against DD-RSH-CAM": {"on_each_member's_sign": {"agree": 4, "disagree": 0, "too_close_to_tell": 3}, "on_each_pair's_order": {"agree": 18, "disagree": 0, "too_close_to_tell": 3}, "mean_difference": -0.0143, "mean_absolute_difference_as_percent_of_the_mean_size": 18.9, "mean_absolute_difference_in_changes_between_members_as_percent_of_their_mean_size": 20.2}}}, {"quantity": "formation energy from the elements at 0 K, with the Fermi level in mid-gap, in eV", "methods_and_checks": ["The guest comes from its element at 0 K, and any atom that it replaces returns to its own, so no compound limits their chemical potentials. The Fermi level is in the middle of HSE06's gap, and each method has its own lowest charge there. The elements have r²SCAN's structures and magnetic orders in each method, but for weak moments and moves worth under 0.05 eV, and any change that r²SCAN found in a larger supercell is added in each. Unless it's noted otherwise, the r²SCAN and rev-vdW-DF2 values are VASP's, shifted by our DFT code's difference from it on single points in r²SCAN. The HSE06 value comes from the same code and supercells as its levels, with no dispersion forces. The rev-vdW-DF2 value comes from single points in VASP on r²SCAN's structures and spins, at each charge within 0.5 eV of the lowest in r²SCAN. HSE06's and rev-vdW-DF2's formation energies haven't been checked against measurements."], "members": [{"member": "Sb2Te3 (R-3m)", "r²SCAN+rVV10": 0.91, "HSE06": 0.86, "rev-vdW-DF2": 0.62}, {"member": "Te (P3_121)", "note": "It has no larger supercell.", "r²SCAN+rVV10": 0.64, "HSE06": 0.61, "rev-vdW-DF2": 0.47}, {"member": "BiSbTe3 (P2/m)", "r²SCAN+rVV10": 1.43, "HSE06": 1.39, "rev-vdW-DF2": 1.12}, {"member": "Bi3SbTe6 (R-3m)", "r²SCAN+rVV10": 1.7, "HSE06": 1.65, "rev-vdW-DF2": 1.34}, {"member": "Bi2Te3 (R-3m)", "r²SCAN+rVV10": 1.88, "HSE06": 1.83, "rev-vdW-DF2": 1.52}, {"member": "MoTe2 (P6_3/mmc)", "r²SCAN+rVV10": 1.66, "HSE06": 1.56, "rev-vdW-DF2": 1.49}, {"member": "CdTe (F-43m)", "r²SCAN+rVV10": 3.15, "HSE06": 3.35}, {"member": "ZnTe (F-43m)", "r²SCAN+rVV10": 2.65, "HSE06": 2.86}, {"member": "Mg3CdTe4 (P-43m)", "r²SCAN+rVV10": 3.79, "HSE06": 3.87, "rev-vdW-DF2": 3.43}, {"member": "TeO2 (P4_12_12)", "note": "The shift of VASP's values is 0.21 eV downwards.", "r²SCAN": -0.66, "HSE06": -0.82, "rev-vdW-DF2": -0.47}], "agreement": {"margin": 0.1, "all methods": {"on_each_member's_sign": {"agree": 10, "disagree": 0}, "on_each_pair's_order": {"agree": 41, "disagree": 0, "too_close_to_tell": 2}}, "r²SCAN+rVV10 against HSE06": {"on_each_member's_sign": {"agree": 9, "disagree": 0}, "on_each_pair's_order": {"agree": 35, "disagree": 0, "too_close_to_tell": 1}, "mean_difference": -0.0189, "mean_absolute_difference_as_percent_of_the_mean_size": 4.5, "mean_absolute_difference_in_changes_between_members_as_percent_of_their_mean_size": 9.6}, "rev-vdW-DF2 against HSE06": {"on_each_member's_sign": {"agree": 8, "disagree": 0}, "on_each_pair's_order": {"agree": 26, "disagree": 0, "too_close_to_tell": 2}, "mean_difference": -0.179, "mean_absolute_difference_as_percent_of_the_mean_size": 16.9, "mean_absolute_difference_in_changes_between_members_as_percent_of_their_mean_size": 17.5}}}]}